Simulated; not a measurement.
{"film": "amorphous In–Ga oxide (In:Ga = 3:1)", "defect": "one added H", "method": "Plane-wave PAW DFT in VASP 6.6.1, with the potentials In_d, Ga_d_GW, Zn, O and H, at 450 eV, in a periodic amorphous cell of about 72 metal atoms, made self-consistent at the one k-point (¼, ¼, ¼). Each run begins with a rough one in PBEsol, which in a charged cell gives a BRMIX warning, as it starts from neutral atoms. Every run is a single point at a structure that r²SCAN relaxed in our DFT code, in a cell that a learned potential had quenched. A defect's structure is a minimum from a search about one site. It needn't be the lowest there, nor its charge the stable one. The cell has one defect for about 100 O, and a uniform background cancels any charge. Its O are matched to the perfect film's by the least movement, which also names any vacant site, and a distance from the defect is from the nearest of that site and its H. r²SCAN and LAK are meta-GGAs, and HSE06 is a screened hybrid. A quadrupole coupling, as NMR sees it, is C_Q = eQV_zz/h, where V_zz is the largest principal value in size of the electric field gradient at the nucleus, with the atoms at rest and no spin. η is that tensor's asymmetry, from 0 to 1, and near 1 the sign of C_Q means little. Q is 2.85783 for ²H, −25.58 for ¹⁷O, 772 for ¹¹⁵In, 107 for ⁷¹Ga and 122 for ⁶⁷Zn, in mb (Pyykkö, Mol. Phys. 116, 1328, 2018), the last good to 8%. The cores are frozen, so their polarisation is left out. The atoms described are any H, any hydroxyl's O, the nearest metal to any H on metal and, where electrons are trapped, the nearby metal or pair of metals whose spheres gain most s electrons in r²SCAN. Beside an H, those must also match the metals that hold the electrons in our DFT code. If that leaves no O or no metal, the most changed one is added, which is that within 4 Å whose 1s level the defect moves most, up or down. In, Ga and Zn count as bonded to O within 2.65, 2.35 and 2.5 Å, and to H within 2.45, 2.2 and 2.25, and H to O within 1.3.", "film's_making": "The film is modelled by 8 cubic, periodic and stoichiometric cells of 180 atoms, with no surface and no hydrogen of their own. A learned potential cooled each from a melt, at 10 K/ps from 1,900 to 700 K, at no pressure. r²SCAN relaxed the cells to zero pressure, though a cube keeps a shear stress of about 1 GPa, and aged them: it put a vacancy (neutral, and +2) or a proton at each O, or a hydride beside each metal atom, relaxed, undid that and relaxed again, and kept any form that was over 0.04 eV lower with no O–O or metal–metal bond. A wider search can still find lower ones. A sputtered or ALD film isn't made so, and its structure may differ.", "known_errors": "Against PySCF's r²SCAN with all electrons in 11 small molecules, the gradients at In, Ga and Zn were on average 10 to 12% too small with the usual potentials, and 2 to 4% with semicore ones, which free the next s and p shells. With either they were about 4% too small at O, and 3% too large at H. In four cells of amorphous InGaZnO₄, semicore potentials raised In's by 10%, Ga's by 9% and Zn's by 4%. No value here is corrected for that. In five defects' cells with the usual potentials, a cutoff of 600 eV or four k-points moved an element's in r²SCAN by under 1% on average. No larger cell was tried, and no second code has repeated a film.", "lab_check": "Against seven measured couplings of Zn, Ga and O in crystalline oxides and hydroxides, r²SCAN's median miss was 20%, which misses our bar of 15%, LAK's 20% and HSE06's 18%. r²SCAN's were 20 to 26% too small at three Ga, 43% at the one Zn, and up to 17% too large at three O. With semicore potentials, which we tried afterwards, its median miss was 18%. We found none at In or H, or in a film.", "series": "Quadrupole couplings: added H atoms in amorphous In–Ga oxide (In:Ga = 3:1)", "cell": {"name": "cell 4, site 145", "atoms_with_no_defect": "In54 Ga18 O108", "side_Å": 13.26, "film's_density_g/cm³": 6.51}, "charge": "+1", "hydrogen_is": "a hydroxyl", "atoms_within_4_Å_of_the_defect_or_described_below,_by_their_numbers_in_this_cell,_xyz_in_Å": "H 180: 0.00 0.00 0.00; O 101: 0.41 -0.88 0.03; O 73: -0.88 1.86 -1.24; O 108: -0.82 -0.44 2.31; In 43: 0.73 -1.62 -1.89; In 38: -1.00 -2.19 1.07; Ga 57: 0.95 -0.04 2.64; In 51: -2.42 0.33 -1.40; O 149: -2.70 -1.07 0.14; O 145: -1.47 -1.36 -2.34; O 133: 1.21 1.76 2.39; In 44: 0.98 1.99 -2.31; O 134: 2.42 2.05 -0.74; O 96: 0.55 0.02 -3.21; O 110: 2.65 -0.45 1.86; O 167: 2.82 -1.03 -1.71; In 24: -1.92 3.13 0.35; In 21: 3.07 1.67 1.28; O 166: 1.97 -3.23 0.16; Ga 55: -2.24 0.48 3.08; In 10: 3.48 -1.66 0.24; O 124: -2.19 2.21 2.39; O 76: -1.57 -3.65 -0.46; O 157: -3.38 2.04 -0.65", "about_this_form": ["The film doesn't go back once this defect is undone, so its changes include a lasting rearrangement."], "nuclei": [{"nucleus": "²H of atom 180", "is": "a hydroxyl's H", "neighbours_(and_how_many_O_each_metal_has)": "nearest O at 0.970 and 2.40 Å; its O has In at 2.08 Å (5 O), In at 2.19 Å (6 O)", "C_Q_MHz": {"r²SCAN": 0.288, "LAK": 0.288, "HSE06": 0.289}, "η": {"r²SCAN": 0.02, "LAK": 0.02, "HSE06": 0.02}}, {"nucleus": "¹⁷O of atom 101", "is": "a hydroxyl's O", "neighbours_(and_how_many_O_each_metal_has)": "In at 2.08 Å (5 O), In at 2.19 Å (6 O); H at 0.970 Å", "from_the_defect_Å": 0.97, "in_the_perfect_film": "In at 2.09 Å (5 O), In at 2.15 Å (6 O), Ga at 2.16 Å (5 O), In at 2.38 Å (6 O)", "moved_from_there_Å": 0.35, "in_the_perfect_film_in_r²SCAN": {"C_Q_MHz": 2.44, "η": 0.93}, "C_Q_MHz": {"r²SCAN": -6.87, "LAK": -7.16, "HSE06": -6.86}, "η": {"r²SCAN": 0.45, "LAK": 0.38, "HSE06": 0.48}}, {"nucleus": "¹¹⁵In of atom 38", "is": "the most changed metal within 4 Å", "neighbours": "O at 2.15, 2.17, 2.17, 2.19, 2.19 and 2.23 Å; nearest metal In at 3.19 Å", "from_the_defect_Å": 2.63, "in_the_perfect_film": "O at 2.12, 2.14, 2.15, 2.17, 2.20 and 2.25 Å; nearest metal Ga at 2.94 Å", "moved_from_there_Å": 0.19, "in_the_perfect_film_in_r²SCAN": {"C_Q_MHz": 174, "η": 0.58}, "C_Q_MHz": {"r²SCAN": 148, "LAK": 145, "HSE06": 154}, "η": {"r²SCAN": 0.46, "LAK": 0.47, "HSE06": 0.47}}], "other_atoms_within_4_Å": {"columns": "the atom (and its neighbours), its distance from the defect in Å, C_Q in MHz in the perfect film in r²SCAN, the same here in r²SCAN, LAK and HSE06, and η here in r²SCAN", "rows": ["O 73 (In4) 2.40 -1.96 -1.86 -1.67 -1.99 0.28", "O 108 (InGa2) 2.49 5.13 5.77 5.38 6.00 0.66", "In 43 (5 O) 2.59 -131 -113 -113 -118 0.32", "Ga 57 (4 O, was 5 O) 2.81 -21.5 26.4 26.4 27.0 0.19", "In 51 (6 O) 2.82 280 266 264 280 0.49", "O 149 (In4) 2.90 -3.16 -3.12 -2.89 -3.30 0.30", "O 145 (In4) 3.08 -1.50 -2.26 -2.19 -2.34 0.72", "O 133 (In2Ga) 3.21 4.64 5.42 4.96 5.75 0.34", "In 44 (6 O) 3.21 157 147 146 155 0.93", "O 134 (In3Ga) 3.26 -1.50 -2.07 -1.83 -2.27 0.22", "O 96 (In4) 3.26 1.86 2.01 2.02 1.99 0.37", "O 110 (In3Ga) 3.27 -1.87 -2.03 -1.92 -2.13 0.88", "O 167 (In4) 3.46 1.58 1.91 1.79 2.01 0.24", "In 24 (6 O, was 5 O) 3.69 -425 -426 -422 -451 0.61", "In 21 (6 O) 3.72 -229 112 110 118 0.94", "O 166 (In3) 3.78 -3.49 -3.64 -3.46 -3.83 0.83", "Ga 55 (4 O) 3.83 14.0 -10.9 -10.9 -11.5 0.86", "In 10 (6 O) 3.86 119 -114 -113 -119 0.92", "O 124 (In3Ga) 3.93 1.81 1.86 1.64 2.05 0.16", "O 76 (In4) 4.00 3.04 2.98 2.81 3.08 0.63", "O 157 (In2Ga) 4.00 3.72 4.05 3.64 4.33 0.27"]}, "run_times": ["r²SCAN ground state, with core levels and field gradients, in VASP, 2 runs (180 to 181 atoms): 552 to 568 s each on 16 vCPUs (AMD EPYC, Intel Xeon).", "LAK ground state, with core levels and field gradients, in VASP (181 atoms): 940 s on 16 vCPUs (Intel Xeon).", "HSE06 ground state, with core levels and field gradients, in VASP (181 atoms): 3,085 s on 16 vCPUs (AMD EPYC)."]}